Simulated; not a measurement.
{"formula": "LiTl2EuCl6", "space_group": "P2_1/c", "property": "orbital make-up of the electronic states", "method": {"name": "r²SCAN+rVV10, with Löwdin's projections of the states", "program": "our DFT code", "known_error": "In our tests on 61 crystals, our DFT code and VASP agreed within 0.05 eV on a centre and 1 point on a share nine times in ten, but another choice of orbitals often changes a share by 10 to 60% of itself, and typically moves a centre by 0.1 eV, or by 0.3 for an early metal's d and 0.7 for a metal's p."}, "notes": ["Our DFT code projects the states on free atoms' orbitals, made orthogonal by Löwdin's method, and our own script averages over energy, so counts and shares are approximate.", "A shell's centre is the mean energy of the middle 80% of its filled states, over all its element's atoms, and its marks are the means around their 10% and 90% points. Its count includes its share of the bonds, so a formally empty shell has one too.", "Energies are from the valence-band top, and states are counted down to −12 eV, or −17 for Tl 6s, Tl 6p, Eu 5d and Cl 3p. A shell may have gaps between its marks, so its centre is a mean and needn't be a level. Weight in a distant band can pull a mark far out, and the centre too.", "The shares of the highest filled and the lowest empty state are means over any states that are degenerate with them. Those within 0.3 eV can differ, since a flatter band nearby can outweigh that state.", "The rest of the states lies in shells that aren't named, such as most elements' outer s, or in no orbital, as between the atoms. Most metals' empty p shells aren't projected on, so their neighbours' counts and shares take in part of that weight.", "The d shell of Eu is wide enough to take in part of the neighbours' states, so its weight in the filled states can be too high.", "These states are calculated without spin–orbit coupling, which would split Eu 4f and Tl 6p.", "The remaining notes are on the crystal's structure and ground state.", "r²SCAN puts Eu's filled 4f levels too high, which narrows the gap of a compound of divalent Eu or closes it, and its volume can be 5% too small. It also binds trivalent Eu too weakly, by about 0.6 eV for each Eu atom beyond its usual error, in our test against measurement.", "Beside the open 4f shell of trivalent Ce, Eu or Yb, the gap in r²SCAN+rVV10 usually opens at the 4f levels, and was 4 to 8 times too narrow in our tests on five oxides.", "r²SCAN+rVV10 can choose the wrong magnetic order, or give one to a crystal that really has none."], "caution": "The crystal's structure or ground state is in some doubt; see the notes after the results.", "values": {"filled_shells": {"Tl 6s": {"electrons_per_atom": 1.9, "centre_eV": -2.66, "lower_mark_eV": -4.1, "upper_mark_eV": -0.2}, "Tl 6p": {"electrons_per_atom": 0.7, "centre_eV": null, "lower_mark_eV": null, "upper_mark_eV": -1.2}, "Eu 5d": {"electrons_per_atom": 1.7, "centre_eV": null, "lower_mark_eV": null, "upper_mark_eV": -1.4}, "Eu 4f": {"electrons_per_atom": 6.3, "centre_eV": -1.14, "lower_mark_eV": -1.8, "upper_mark_eV": -0.5}, "Cl 3p": {"electrons_per_atom": 5.4, "centre_eV": -1.66, "lower_mark_eV": -2.9, "upper_mark_eV": -0.6}}, "shares_within_0.3_eV_of_the_valence_band_top_percent": {"Cl 3p": 63, "Tl 6s": 27, "Eu 4f": 8, "Eu 5d": 1, "the rest": 1}, "shares_within_0.3_eV_of_the_conduction_band_bottom_percent": {"Eu 4f": 74, "Cl 3p": 23, "Tl 6s": 2, "the rest": 1}, "shares_of_the_highest_filled_state_percent": {"Cl 3p": 54, "Tl 6s": 25, "Eu 4f": 19, "the rest": 1}, "shares_of_the_lowest_empty_state_percent": {"Eu 4f": 79, "Cl 3p": 19, "Tl 6s": 1, "the rest": 1}}, "structure": {"cell": {"a": 7.194, "b": 7.239, "c": 12.465, "beta": 124.94}, "sites": [["Li", "2a", 0, 0, 0], ["Tl", "4e", 0.2334, 0.0551, 0.7459], ["Eu", "2d", 0.5, 0, 0.5], ["Cl", "4e", 0.1599, 0.2094, 0.4644], ["Cl", "4e", 0.2495, 0.6996, 0.4604], ["Cl", "4e", 0.3182, 0.0039, 0.2427]], "relaxed_in": "r²SCAN+rVV10", "starting_structure": "a guess, made by putting other elements into another crystal's structure, and relaxing or resizing it with learned potentials"}, "ground_state": {"method": "r²SCAN+rVV10", "program": "our DFT code", "energy_above_hull_meV_per_atom": 52, "magnetic_order": "antiferromagnetic", "kind_of_order_is_decided_in_this_method": false}, "notes_on_the_results": {"notes": ["Part of Tl 6p lies far down, among the s bands, which pull its lower mark down to −13.9 eV, and can pull its centre too, which comes out at −4.11 eV, so neither is given as a value.", "Part of Eu 5d lies far down, among the s bands, which pull its lower mark down to −13.9 eV, and can pull its centre too, which comes out at −4.65 eV, so neither is given as a value.", "The remaining notes are on the crystal's structure and ground state.", "The crystal's relaxation began in space group P-1 with 20 atoms in the primitive cell, and ended within 0.03 Å of the higher symmetry of space group P2_1/c.", "Its Eu has a moment of about 6 μB, which marks it as trivalent, or nearly so. The real trivalent ion has no moment in its ground state, since its orbital moment, which is left out here, cancels its spin. r²SCAN+rVV10 also puts its one empty majority-spin 4f level at or just above the Fermi level, which closes any real gap or makes it far too narrow.", "The magnetic order is undecided, since the lowest states are too close to rank with confidence. The spins lie 7.2 Å or more apart and hardly couple, so they would be paramagnetic at all but the lowest temperatures.", "The gap depends on the order: in r²SCAN+rVV10 and on the same k-points, another state, with a net moment of 6.0 μB per formula unit, has a gap that is 0.06 eV narrower.", "The ground state's band edges weren't searched for again with spin–orbit coupling, so its gap with that may be too wide."]}, "run_times": {"this_property": ["Our DFT code, r²SCAN+rVV10 single point with density of states (40 atoms, 36 k-points, 200-point k-mesh for the density of states, spin-polarised): 45 min on 16 vCPUs (Intel Xeon)."]}}